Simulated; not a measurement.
{"material": "A free film of hexagonal (P-3m1) La2O3 with (0001) faces, 4 layers of cations thick, in a 2×2 cell, at its crystal's own lattice, with 5 × (H2O taken up) on each face of the cell", "series": ["A free film of hexagonal (P-3m1) La2O3 with (0001) faces, 4 layers of cations thick, in a 2×2 cell, at its crystal's own lattice, with n × (H2O taken up) on each face of the cell. What changes is the number n.", "A free film of hexagonal (P-3m1) La2O3 with (0001) faces, 4 layers of cations thick, in a 2×2 cell, at its crystal's own lattice, with both faces ended alike. What changes is the ending."], "method": "Plane-wave PAW DFT in VASP 6.6.1, with static nuclei and a 600 eV cutoff, on a neutral periodic film of La16O34H20 with 14 Å of vacuum and a dipole correction. It was cut from the crystal's r²SCAN+rVV10 structure (indexed on a cell of 3.927, 3.927 and 6.079 Å at 90.0°, 90.0° and 120.0°), with a face of 7.855 × 7.855 Å at 60.0°. Energies are on a 1×2 k-mesh that is shifted off Γ. Levels are on a 2×2 one with Γ, which can miss a band's edge, and so are HSE06's energies, as differences from r²SCAN+rVV10's. One-shot HSE06 is HSE06's energy and levels on r²SCAN+rVV10's orbitals, without self-consistency. There is no vibrational energy, substrate or electrode. The learned potential PET-MAD, with an electrostatic term of ours, relaxed 1550 arrangements of a face on 1 cut of the crystal, with the inside held, and then 96 whole films. With its steps, r²SCAN+rVV10 relaxed 4 structures, and this is the lowest. The others ended +0.11, +0.15 and +0.22 eV from it. No larger cell was searched, and no other phase unless the film fell into it. Its cations were cut only as they can be in the face's smallest cell. Every atom was free, with no symmetry. The other functionals' values are single points on that structure and on its crystal's. By our own marks, a film keeps its phase if at most a twentieth of its middle layers' bonds break, as few are new, and as vectors they lie within 0.35 Å of the crystal's on average. A bond that moves by over 1.2 Å counts as broken.", "known_errors": ["r²SCAN+rVV10's adsorption energies of water, with no vibrations, against 10 heats measured on oxides' powders: 39% off on average (our mark is 25%), and 10 are too large in size; the changes between them are 59% off (mark 50%), and 26 of 33 go the right way. This missed our marks.", "r²SCAN+rVV10's adsorption energies of water and ammonia, with no vibrations, against 6 from thermal desorption off single faces of TiO2 and MgO: 24% off on average (our mark is 25%), and 5 are too large in size; the changes between them are 40% off (mark 50%), and 6 of 6 go the right way. This met our marks.", "r²SCAN+rVV10's surface energies with water, against 7 measured on powders: 62% off on average (our mark is 25%), and 0 are too large in size; the changes between them are 92% off (mark 50%), and 13 of 17 go the right way. This missed our marks.", "The crystals' ionisation energies in HSE06, one-shot or self-consistent, against 9 from photoemission on oxides and GaN: 7% off on average (our mark is 10%), and 3 are too large in size; the changes between them are 71% off (mark 50%), and 24 of 27 go the right way. This missed our marks.", "A search with twice the effort, from another seed, found a lower form, by over 0.02 J/m², in 3 of 34 films with an ending or moved ions that keep their phase. The largest gain was 0.09 J/m², or 8% of their mean surface energy.", "The records give the forms so found, but a film with no such start may have missed as much.", "With hydrogen on the faces, the levels depend on which of several nearly tied arrangements is lowest. In 33 of our first 94 watered films with several forms, those within 0.1 eV of each other differed by over 0.5 eV in the vacuum's step, and by up to 1.9 eV, or 30% of an ionisation energy.", "In PBEsol, Quantum ESPRESSO's energies for each area differ from VASP's by 1.1% on average, in 82 of our bare films.", "On average over the 28 of our bare La2O3 films that had both, one-shot HSE06 differs from self-consistent HSE06 by 0.1% in the energy for each area, +0.13 eV (+2.4%) in the ionisation energy and +0.15 eV (+3.5%) in the gap."], "doubts": ["Some of these results are doubtful; see the notes after them."], "thickness_at_the_crystal's_density_nm": 1.22, "r²SCAN+rVV10_phase": "Of the 80 bonds that its middle has as cut, it has broken 8, and it has made 0 new. As vectors they lie 0.37 Å from the crystal's. The coordination there is 6.5. So it has left its phase, as it was cut. Of the compound's crystals that we calculated, each turned and strained to fit, the nearest to its middle is hexagonal (P-3m1), with the atoms a root-mean-square 0.51 Å off. That is no close fit.", "energies": {"about": "The film's energy over that of its crystal and the gases, for the area of its two faces, so it's their mean. The cell takes up 10 H2O, as free molecules at 0 K.", "excess_energy_J_per_m2": {"r²SCAN+rVV10": -1.063, "r²SCAN": -1.051, "PBEsol": -0.993, "LDA": -1.402, "one-shot HSE06": -0.917}, "the_compound's_usual_phase": "hexagonal (P-3m1)", "the_film's_energy_over_that_phase's_crystal_and_the_gases_meV_per_cation": {"r²SCAN+rVV10": -443.3, "r²SCAN": -438.1, "PBEsol": -414.0, "LDA": -584.4, "one-shot HSE06": -382.5}, "coverage": "9.36 × (H2O taken up) per nm²", "energy_of_the_change_from_the_bare_film_eV": {"for": "each (H2O taken up)", "r²SCAN+rVV10": -1.359, "r²SCAN": -1.229, "PBEsol": -1.192, "LDA": -1.58, "one-shot HSE06": -1.094, "methods_agree_on_the_sign": "yes"}}, "r²SCAN+rVV10_stress": {"about": "The film's stress beyond its crystal's, as the mean of its two faces. It's positive where a face would shrink, and x is along the cell's first axis.", "excess_stress_N_per_m": {"xx": -1.52, "yy": -1.12, "xy": -0.02}}, "levels_eV": {"the_top's_vacuum_over_the_bottom's": {"r²SCAN+rVV10": 0.01, "r²SCAN": 0.01, "PBEsol": 0.01, "LDA": 0.01}, "about_the_edges": "Against the vacuum beside each face. The film's own edges are its last filled and first empty levels, wherever in the film they lie.", "the_film's_own_edges": {"r²SCAN+rVV10": {"top": {"ionisation_energy": 5.31, "electron_affinity": 1.04}, "bottom": {"ionisation_energy": 5.31, "electron_affinity": 1.04}, "gap": 4.27}, "one-shot HSE06": {"top": {"ionisation_energy": 6.04, "electron_affinity": 0.95}, "bottom": {"ionisation_energy": 6.03, "electron_affinity": 0.94}, "gap": 5.09}}}, "r²SCAN+rVV10_structure": {"about": "Coordinations are Hoppe's effective ones, with their weighted bond lengths. An anion's charge is Bader's, with its hydrogens'. A face's anions are those down to 1.2 Å under its outer layer of cations.", "space_group_within_0.05_A": "P1", "its_cut_leaves_two_like_faces": true, "the_crystal": {"coordination": 6.0, "bond_A": 2.45, "bader_charge_e": 2.08, "anions": ["8 O on 4 cations at 2.38 Å, -1.36 e", "4 O on 6 cations at 2.71 Å, -1.43 e"]}, "layers_of_cations_from_the_top": {"coordination": [6.8, 6.5, 6.5, 6.8], "bond_A": [2.496, 2.455, 2.455, 2.496], "bader_charge_e": [2.17, 2.11, 2.11, 2.17]}, "spacings_between_them_A": [3.414, 3.131, 3.413], "their_changes_from_the_crystal's_percent": [14.5, 1.1, 14.5], "each_face's_anions_and_any_foreign_ones_inside": {"top": ["3 O on 4 cations at 2.50 Å, -1.37 e", "3 OH on 2 cations at 2.52 Å, -0.76 e", "2 OH on 3 cations at 2.50 Å, -0.74 e", "1 OH2 on 1 cation at 2.72 Å, -0.06 e"], "bottom": ["3 O on 4 cations at 2.50 Å, -1.37 e", "3 OH on 2 cations at 2.52 Å, -0.76 e", "2 OH on 3 cations at 2.50 Å, -0.74 e", "1 OH2 on 1 cation at 2.72 Å, -0.06 e"], "inside": ["2 OH on 3 cations at 2.58 Å, -0.79 e", "4 OH on 4 cations at 2.69 Å, -0.79 e"]}, "cell_A": [[7.855, 0.0, 0.0], [3.927, 6.803, 0.0], [0.0, 0.0, 29.1]], "fractional_positions": {"H": "0.0765 0.5226 0.7599; 0.8643 0.0936 0.7561; 0.4523 0.8114 0.7543; 0.5297 0.0522 0.7501; 0.4064 0.2830 0.7491; 0.5143 0.4759 0.7386; 0.8244 0.8307 0.7190; 0.9832 0.4555 0.6216; 0.4608 0.0653 0.6212; 0.0628 0.9761 0.6211; 0.5398 0.9373 0.3789; 0.0269 0.5395 0.3787; 0.9398 0.0168 0.3783; 0.1562 0.1755 0.2809; 0.4903 0.4868 0.2613; 0.1900 0.5939 0.2508; 0.0826 0.4705 0.2498; 0.7645 0.5478 0.2455; 0.4588 0.1351 0.2438; 0.0998 0.9239 0.2401", "O": "0.5434 0.1725 0.7495; 0.1562 0.4542 0.7338; 0.4857 0.8832 0.7329; 0.9418 0.0895 0.7301; 0.5038 0.5085 0.7065; 0.8341 0.8231 0.6859; 0.8826 0.3472 0.6509; 0.3520 0.2724 0.6503; 0.2740 0.8742 0.6483; 0.5039 0.4975 0.6037; 0.9463 0.9952 0.6032; 0.9963 0.5549 0.6031; 0.5545 0.9522 0.6019; 0.1671 0.1656 0.5379; 0.6694 0.6591 0.5299; 0.1728 0.6663 0.5297; 0.6623 0.1696 0.5290; 0.3331 0.3376 0.4709; 0.3404 0.8272 0.4701; 0.8296 0.3307 0.4701; 0.8348 0.8319 0.4620; 0.0078 0.4454 0.3980; 0.0519 0.0040 0.3969; 0.4425 0.0539 0.3966; 0.5028 0.4958 0.3962; 0.6493 0.7260 0.3516; 0.1254 0.6483 0.3497; 0.7307 0.1175 0.3488; 0.1580 0.1661 0.3140; 0.5130 0.4966 0.2934; 0.5319 0.0578 0.2698; 0.8696 0.5144 0.2670; 0.1113 0.8440 0.2662; 0.2166 0.4569 0.2504", "La": "0.1707 0.1591 0.6949; 0.6900 0.1843 0.6656; 0.1892 0.6247 0.6635; 0.6288 0.6827 0.6603; 0.3374 0.3394 0.5563; 0.8242 0.3318 0.5560; 0.3424 0.8223 0.5556; 0.8350 0.8321 0.5471; 0.1678 0.1656 0.4528; 0.6665 0.6571 0.4443; 0.6577 0.1755 0.4438; 0.1784 0.6621 0.4437; 0.8123 0.3714 0.3395; 0.3149 0.8111 0.3365; 0.3752 0.3102 0.3343; 0.8309 0.8293 0.3051"}}, "notes_on_the_results": {"doubts": ["This film has left the phase that it was cut from, so its values are those of what it became, and its energy for each area isn't that phase's surface energy. ", "It left that phase in PET-MAD's search, and r²SCAN+rVV10 has no result from a start that had it, so the phase may yet survive in DFT."]}, "run_times": ["a crystal's r²SCAN+rVV10 relaxation in VASP, with steps from PET-MAD (5 atoms): 461 s on 8 vCPUs (AMD EPYC).", "a search of the faces with the learned potential PET-MAD, 5 runs (10 to 70 atoms): 46 to 1,174 s each on 16 vCPUs (AMD EPYC, Intel Xeon).", "a film's r²SCAN+rVV10 relaxation in VASP, with steps from PET-MAD (10 atoms): 362 s on 8 vCPUs (AMD EPYC).", "a film's r²SCAN+rVV10 relaxation in VASP, with steps from PET-MAD, 5 runs (70 atoms): 1,211 to 2,741 s each on 16 vCPUs (AMD EPYC, Intel Xeon).", "relaxations with the learned potential PET-MAD (70 atoms): 50 s on 8 vCPUs (Intel Xeon).", "a film's single points in VASP, in r²SCAN+rVV10, r²SCAN, PBEsol and the LDA, with Bader's charges by critic2 (70 atoms): 2,099 s on 16 vCPUs (AMD EPYC).", "a film's one-shot HSE06 single point in VASP, after one in r²SCAN+rVV10 (70 atoms): 1,452 s on 32 vCPUs (AMD EPYC).", "a crystal's single points in VASP, in r²SCAN+rVV10, r²SCAN, PBEsol and the LDA, with Bader's charges by critic2, 3 runs (5 to 20 atoms): 153 to 705 s each on 8 vCPUs (AMD EPYC).", "a crystal's one-shot HSE06 single point in VASP, after one in r²SCAN+rVV10 (20 atoms): 252 s on 16 vCPUs (AMD EPYC).", "a crystal's one-shot HSE06 single point in VASP, after one in r²SCAN+rVV10, 2 runs (5 atoms): 136 to 155 s each on 8 vCPUs (AMD EPYC).", "a film's single points in VASP, in r²SCAN+rVV10, r²SCAN, PBEsol and the LDA, with Bader's charges by critic2 (10 atoms): 293 s on 8 vCPUs (AMD EPYC).", "a film's one-shot HSE06 single point in VASP, after one in r²SCAN+rVV10 (10 atoms): 175 s on 8 vCPUs (AMD EPYC).", "a film's HSE06 single point in VASP, after one in r²SCAN+rVV10 (10 atoms): 1,427 s on 16 vCPUs (AMD EPYC).", "a crystal's HSE06 single point in VASP, after one in r²SCAN+rVV10 (5 atoms): 2,116 s on 16 vCPUs (AMD EPYC).", "a molecule's r²SCAN+rVV10 relaxation in VASP, and its single points in the other functionals (3 atoms): 457 s on 16 vCPUs (AMD EPYC)."]}